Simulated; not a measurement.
{"formula": "Sr2TmNbO6", "space_group": "Imm2", "property": "large polarons", "method": {"name": "r²SCAN, by Fröhlich's model and Feynman's solution of it, from the band masses, the Born charges and the vibrations at Γ", "program": "our DFT code", "known_error": "In our tests on six simple semiconductors and halides, the electrons' coupling lay within 20% of the value that follows from measurements in five (listed by Devreese, arXiv:cond-mat/0004497) and was half of it in CuCl (whose measured phonon we took from memory), and holes, edges of d or f bands and compounds of Pb, Bi or Po weren't tested; none of those tests used our PAW files with 4f in the core."}, "notes": ["With 4f held in the core, the band edges are those of the other electrons, and the real crystal may have a 4f level between them.", "Masses are in electron masses, at the polar phonons' energy from each band edge, and α is the Fröhlich coupling. The model leaves out short-range forces, which can trap a carrier whatever its α.", "The remaining notes are on the crystal's structure and ground state.", "Tm is calculated as trivalent, with its 4f electrons held in the core, so their moment and levels are left out. Its PAW file is pslibrary's, regenerated with an added f projector that was set by agreement with VASP.", "Tm's empty 4f level may really lie below the conduction band, and narrow the gap.", "The gap in r²SCAN is usually too narrow, unless a real 4f level lies inside it."], "caution": "Some of these results are doubtful; see the notes after them.", "structure": {"cell": {"a": 5.847, "b": 8.267, "c": 5.883}, "sites": [["Sr", "4d", 0, 0.2506, 0], ["Tm", "2a", 0, 0, 0.4759], ["Nb", "2b", 0, 0.5, 0.4731], ["O", "4c", 0.2538, 0, 0.1974], ["O", "4c", 0.2684, 0, 0.7201], ["O", "4d", 0, 0.2611, 0.4546]], "relaxed_in": "r²SCAN", "starting_structure": "a calculated one from the Materials Project"}, "values": {"electron_frohlich_coupling": null, "electron_polaron_binding_meV": null, "electron_polaron_mass_m_e": null, "hole_frohlich_coupling": null, "hole_polaron_binding_meV": null, "hole_polaron_mass_m_e": null, "mean_longitudinal_polar_phonon_meV": null}, "ground_state": {"method": "r²SCAN", "program": "our DFT code", "energy_above_hull_meV_per_atom": 53, "magnetic_order_without_4f_moments": "none"}, "notes_on_the_results": {"notes": ["A vibration at Γ is imaginary, at 169i cm⁻¹, so the crystal would distort. That vibration's kinetic energy is 100% O.", "ε∞ is 4.18. What follows is for the undistorted crystal, and leaves out any vibration that stays imaginary with the long wave's own field. By the others, 1/ε∞ − 1/ε₀, as a mean over directions, is 0.237. The longitudinal polar modes that screen most lie between 15 and 95 meV. One mean stands for them only roughly. Of all this, only ε∞ counts as a value.", "Electrons, at Γ: the conductivity mass is 0.86, and α uses ⟨√m⟩² = 1.1. Summed over the polar modes, α is 4.29, and with a mean phonon of 54 meV the length √(ħ/2mω) is 7.9 Å. The polaron is bound by 246 meV, and its mass is 3.9. With the band's anisotropy, the coupling is taken to add to the polaron's mass as α = 5.29 would in a round band. By direction and band, the masses run from about 0.47 to 3.8 or more, so one mass stands for them only roughly. None of these numbers for the electrons counts as a value, since the crystal would distort.", "Holes, at Γ: the conductivity mass is 1.5, and α uses ⟨√m⟩² = 1.8. Summed over the polar modes, α is 5.35, and with a mean phonon of 54 meV the length √(ħ/2mω) is 6.3 Å. The polaron is bound by 313 meV, and its mass is 20. With the band's anisotropy, the coupling is taken to add to the polaron's mass as α = 6.96 would in a round band. By direction and band, the masses run from about 0.87 to 11 or more, so one mass stands for them only roughly. The polaron's mass is unsure, since at so strong a coupling it rises steeply with any error in α, and the carrier may trap itself. At 0.76 Å⁻¹ from this edge the band is still within 0.05 eV of it, where even the heaviest fitted mass would put it 0.21 eV away. So the band is flatter along that way than the model takes it to be, or has another valley there, and these carriers' values are rough. None of these numbers for the holes counts as a value, since the crystal would distort.", "The remaining notes are on the crystal's structure and ground state.", "The crystal's relaxation began in space group Pnn2 with 20 atoms in the primitive cell, and ended within 0.03 Å of the higher symmetry of space group Imm2.", "The crystal lies 53 meV per atom above another structure of this formula, one built by analogy with a form of Sr₂LuNbO₆, in space group P2_1/c."]}, "run_times": {"this_property": ["Our DFT code, r²SCAN DFPT Γ-point phonons, permittivity and Born charges with their ground state (10 atoms, 4×4×4 k-mesh, 4×4×4 k-mesh for the field's response in a reduced basis, 8×8×8 k-mesh for the sum of the electric susceptibility): 3.9 min on 16 vCPUs (Intel Xeon).", "Our DFT code, r²SCAN single point with band energies (10 atoms, 4×4×4 k-mesh, bands at 56 k-points): 17 s on 4 vCPUs (AMD EPYC).", "Together these used 63 vCPU-minutes."]}}